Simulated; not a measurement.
{"formula": "CaYZn3", "space_group": "Cmcm", "property": "relaxed structure and formation energy", "method": {"name": "r²SCAN", "program": "dft", "known_error": "On alloys and other crystals with few anions or none in our tests, it missed measured formation enthalpies by 0.05 eV per atom and volumes by 1.5% on average. Its competing phases and elements may have used any of our builds. Put on one zero, their energies agreed within 0.13 meV per atom in nine of ten, but about one magnetic run in fifty ended in another state."}, "notes": ["A learned potential took the relaxation's first steps, and DFT finished it. No distortion of lower symmetry was looked for, except any that an order of spins or orbitals brings, so the crystal may be unstable against one.", "The hull is built from a list of measured and predicted phases of these elements, in the same method. Most of those were relaxed by a learned potential and then loosely by DFT, which in a few left the potential's cell as it was.", "In our tests the cohesive energies of 22 transition metals missed by 0.4 eV per atom on average, and a compound carries its elements' errors in proportion.", "The states at the Fermi level are averaged over about 0.1 eV.", "A label such as Zn1 counts that element's sites, in the structure's order.", "The formation energy is relative to fcc Ca, hcp Y (ferromagnetic in r²SCAN, unlike the real metal; the moments lower that metal by about 40 meV per Y atom) and hcp Zn.", "Our list of phases has no other structure of this formula, so none was compared."], "values": {"formation_energy_eV_per_atom": -0.343, "energy_above_hull_meV_per_atom": 30, "cohesive_energy_eV_per_atom": 2.47, "band_gap_eV": 0.0, "states_at_fermi_level_per_eV_per_atom": 0.75, "unenhanced_sommerfeld_coefficient_mJ_per_K2_per_mol_of_atoms": 1.76, "density_g_per_cm3": 4.85, "volume_Å3_per_atom": 22.25, "magnetic_order": "none", "dimensions_of_bonding": 3, "is_polar": false, "nearest_neighbours_Å": {"Zn–Zn": 2.51, "Ca–Zn": 3.09, "Y–Zn": 3.11}, "neighbours": {"Ca": "7 Zn (4 at 3.09, 2 at 3.10 and 1 at 3.63 Å) and 6 Ca (2 at 3.69 and 4 at 3.79 Å)", "Y": "12 Zn at 3.11 to 3.17 Å and 2 Y at 3.69 Å", "Zn1": "2 Zn at 2.57 Å (118° apart), 5 Ca (4 at 3.09 and 1 at 3.63 Å) and 2 Y at 3.17 Å", "Zn2": "3 Zn (1 at 2.51 and 2 at 2.52 Å) and 6 Y (2 at 3.11 and 4 at 3.14 Å)", "Zn3": "3 Zn (1 at 2.51 and 2 at 2.57 Å), 2 Ca at 3.10 Å and 4 Y at 3.13 Å"}, "lowest_mixture_of_other_formulas": [{"formula": "YZn2", "space_group": "Imma", "share_of_atoms": 0.6, "formation_energy_eV_per_atom": -0.453, "structure_is_by_analogy": true}, {"formula": "CaZn", "space_group": "Pnma", "share_of_atoms": 0.4, "formation_energy_eV_per_atom": -0.252, "structure_is_by_analogy": true}], "energy_above_that_mixture_meV_per_atom": 30}, "structure": {"cell": {"a": 3.694, "b": 27.412, "c": 4.395}, "sites": [["Ca", "4c", 0, 0.2049, 0.25], ["Y", "4c", 0, 0.9313, 0.25], ["Zn", "4c", 0, 0.3372, 0.25], ["Zn", "4c", 0, 0.5226, 0.25], ["Zn", "4c", 0, 0.6141, 0.25]], "relaxed_in": "r²SCAN", "before_relaxation": {"source": "a calculated one from the Alexandria database", "space_group": "Cmcm", "cell": {"a": 3.693, "b": 27.727, "c": 4.419}, "sites": [["Ca", "4c", 0, 0.2063, 0.25], ["Y", "4c", 0, 0.9311, 0.25], ["Zn", "4c", 0, 0.3351, 0.25], ["Zn", "4c", 0, 0.5228, 0.25], ["Zn", "4c", 0, 0.6144, 0.25]]}}, "notes_on_the_results": {"notes": ["No lower state came from starting with parallel or opposed spins."]}, "run_times": {"relaxation_and_ground_state": ["The learned potential PET-MAD, first guess at the structure, which DFT may not use (10 atoms): 11 s on 4 vCPUs (Intel Xeon).", "r²SCAN single point, 7 runs (10 atoms): from 11 s (160 k-points, light settings) to 27 s (160 k-points, spin-polarised, light settings) on 4 vCPUs (AMD EPYC), summing to 2.4 min.", "r²SCAN single point, 5 runs: from 8 s (10 atoms, 495 k-points) to 18 s (20 atoms, 100 k-points, spin-polarised, light settings) on 16 vCPUs (AMD EPYC), summing to 72 s.", "r²SCAN relaxation, 2 runs (10 atoms): 13 s (200 k-points, 6 steps) and 15 s (495 k-points, 4 steps) on 16 vCPUs (AMD EPYC).", "r²SCAN single point with band energies (10 atoms, 405 k-points, bands at 179 k-points): 15 s on 16 vCPUs (AMD EPYC).", "Together these used 41 vCPU-minutes."]}}